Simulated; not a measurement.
{"formula": "LiCeP4O12", "space_group": "C2/c", "property": "magnetic ordering temperature, exchange couplings and magnons", "method": {"name": "r²SCAN+U (U = 1 eV on Ce) fit to collinear orders' energies, with a classical Monte Carlo", "program": "The DFT code and UppASD 6.0.2", "known_error": "Our tests had too few crystals with such spins to give its error."}, "notes": ["These values belong to the calculated collinear order, which may well not be the real one, and another order would have others.", "The couplings are from the energies of collinear orders, with the relaxed crystal held. 16 runs were made, in cells of up to 72 atoms. The k-meshes have 12 to 24 points.", "The remaining notes are on the crystal's structure and ground state.", "In our tests on UO₂, CeO₂ and CeF₃, the gap in r²SCAN+U was about 1 to 3 eV too narrow (against the measured gaps in Chen and Kaltsoyannis, J. Phys. Chem. C 126, 11426, 2022; Lukens et al., Chemical Science, 2023; and Itoh et al., Journal of Luminescence, 2009).", "r²SCAN+U can choose the wrong magnetic order, or give one to a crystal that really has none."], "caution": "The crystal's structure or ground state is in some doubt; see the notes after the results.", "structure": {"cell": {"a": 16.536, "b": 7.1, "c": 9.868, "beta": 126.42}, "sites": [["Li", "4e", 0, 0.1999, 0.25], ["Ce", "4e", 0, 0.6977, 0.25], ["P", "8f", 0.1386, 0.0614, 0.1647], ["P", "8f", 0.1495, 0.3363, 0.5965], ["O", "8f", 0.0653, 0.009, 0.201], ["O", "8f", 0.0752, 0.3953, 0.4175], ["O", "8f", 0.1148, 0.2237, 0.0514], ["O", "8f", 0.1307, 0.3821, 0.7227], ["O", "8f", 0.1615, 0.1129, 0.5906], ["O", "8f", 0.2433, 0.092, 0.3453]], "relaxed_in": "r²SCAN+U (U = 1 eV on Ce)", "starting_structure": "a measured one from the Crystallography Open Database"}, "values": {"curie_temperature_K": null}, "ground_state": {"method": "r²SCAN+U", "program": "dft", "energy_above_hull_meV_per_atom": 0, "magnetic_order": "ferromagnetic", "kind_of_order_is_decided_in_this_method": false}, "notes_on_the_results": {"notes": ["Because of the f moments of Ce, none of the figures below is given as a value.", "They are fitted to E = −Σ J e·e over pairs of unit vectors, so a positive J favours parallel spins. There are 7 couplings, out to 9.2 Å, which take in those of longer bonds. Of the couplings, 4 are too small to tell from none, and taken as none. The fit misses the energies by 0.00 meV per spin, where those energies span 0.00 meV per spin. The spins are Ce 1.0 μB, by the orders' net moments. Spin–orbit coupling is left out, and the functional describes the f moments of Ce badly, so what follows may be far from the truth.", "No coupling reaches 0.01 meV, so its spins are as good as free, and there are no values.", "The remaining notes are on the crystal's structure and ground state.", "The magnetic order is undecided, since the lowest states are too close to rank with confidence."]}, "run_times": {"this_property": ["r²SCAN+U single point, 16 runs (spin-polarised): from 41 s (36 atoms, 24 k-points) to 3.0 min (72 atoms, 15 k-points) on 16 vCPUs (AMD EPYC), summing to 27 min."]}}